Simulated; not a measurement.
{"formula": "Co2CuGe2", "space_group": "Pmma", "property": "Bader charges", "method": {"name": "r²SCAN, with Bader's analysis of the density", "program": "our DFT code", "known_error": "In our tests on over 100 crystals, our DFT code's and VASP's mean charges of an element differed by 0.01 e in the median, and by about 0.3 e at most, in perchlorates, where our DFT code's match a calculation with all the electrons."}, "notes": ["Sites are numbered by element in the order of the structure's list, and are given only where an element's atoms differ by 0.05 e or more.", "A Bader charge is not an oxidation state: in a salt it's usually smaller, and in an alloy it also counts how the atoms share the space.", "Our own script averages the atoms' charges, and gives any maximum of the density on a bond between two like atoms of a non-metal or metalloid to those atoms.", "Electrons between the atoms, as in an electride, count as an atom's unless the density has a maximum there.", "The remaining notes are on the crystal's structure and ground state.", "r²SCAN puts the magnetic metals Cr, Fe and Co too low in energy beside many of their compounds, so one that has been made can seem unstable, most of all where that element is among its competing phases.", "r²SCAN can give a metal moments that are too large, or that the real one lacks, and can choose the wrong order."], "values": {"mean_charges_e": {"Co": -0.1, "Cu": 0.01, "Ge": 0.09}, "charges_of_unlike_sites_e": {"Co1": -0.13, "Co2": -0.07, "Ge1": 0.05, "Ge2": 0.13}, "mean_basin_volumes_Å3": {"Co": 10.9, "Cu": 11.6, "Ge": 14.7}}, "structure": {"cell": {"a": 4.96, "b": 3.831, "c": 6.626}, "sites": [["Co", "2a", 0, 0, 0], ["Co", "2e", 0.25, 0, 0.3413], ["Cu", "2d", 0, 0.5, 0.5], ["Ge", "2e", 0.25, 0, 0.6968], ["Ge", "2f", 0.25, 0.5, 0.1217]], "relaxed_in": "r²SCAN", "starting_structure": "a calculated one from the Materials Project"}, "ground_state": {"method": "r²SCAN", "program": "our DFT code", "energy_above_hull_meV_per_atom": 25, "magnetic_order": "ferromagnetic"}, "run_times": {"this_property": ["Our DFT code, r²SCAN single point with Bader charges (10 atoms, 720 k-points, spin-polarised): 33 s on 16 vCPUs (AMD EPYC)."]}}